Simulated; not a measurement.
{"molecule": "RhCp(PMe3)", "what": "How (cyclopentadienyl)(trimethylphosphine)rhodium ionises, takes up an electron and breaks into ions, in the gas", "formula": "C8H14PRh", "ligands": {"Cp": "cyclopentadienyl", "PMe3": "trimethylphosphine"}, "about": "Each species is calculated as one molecule in vacuum, in its lowest form found. Molecules are chosen to fill series, and some have never been made.", "series": ["The ions of MCp(PMe3), in the gas", "The ions of RhCpL (L neutral), in the gas", "Ions by the loss of Cp from MCp(PMe3), in the gas", "Ions by the loss of Cp from RhCpL (L neutral), in the gas", "Ions by the loss of PMe3 from MCp(PMe3), in the gas", "Ions by the loss of L from RhCpL (L neutral), in the gas"], "method": {"program": "PySCF 2.15.1, with density fitting. Our own code converges most of its orbitals, by direct minimisation, moves the atoms, and does some of its sums in a faster order.", "structures": "Relaxed in ωB97X-D3(BJ) and def2-TZVP (def2-SVP on C and H past 12 atoms), with core potentials beyond Kr, and with diffuse s and p functions for an anion. Differences of its forces gave the harmonic vibrations. Hirshfeld's charges and spins rest on spherical, spin-restricted Hartree–Fock atoms in their ground configurations, with fractional fillings.", "search": "A neutral's shapes, conformers and spins were searched with the learned potential OrbMol-v2, and then with DFT. Each ion was relaxed in its likely spins, first in def2-SVP, from the neutral's structure, from forms that the potential proposed and, with up to 8 atoms, from stretched and bent ones. It's the lowest form that any start reached, even if its bonds changed. Other isomers weren't searched for, and may lie lower.", "energies": "Differences of single points on those structures, with all electrons and scalar relativity (X2C), in x2c-TZVPPall with diffuse s, p and d functions (on H, x2c-TZVPall with a diffuse s). Each electronic state is the lowest found in ωB97X-D3(BJ), and the other methods start from it. Open shells are unrestricted, and so is a singlet where that was found to lower it. The main method is ωB97M-V, whose VV10 term is added after convergence, and B2GP-PLYP is a double hybrid. Each species has the spin that is lowest in ωB97M-V, unless all three other functionals put another lower. PBE0, and r²SCAN more so, tend to spread a hole or an extra electron too widely, which makes such ions too stable. An anion counts only if it holds its electron, in ωB97M-V and at its own structure, since the energy of one that doesn't depends on the basis.", "shared_terms": "Every method's value includes the same spin–orbit shift, from two-component X2C with Boettger's screening, in a split-valence basis, with 30% exact and 70% non-collinear Slater exchange, whose spin part is scaled where a transition metal's spin would otherwise change. In tests that scaling itself lowered a state by up to 0.14 eV (2% of an ionisation energy), and which states had it isn't recorded. The shift can also miss much of a degenerate level's lowering, which matters most in small radicals of heavy metals. Adiabatic values and thresholds are for 0 K, with the same unscaled zero-point energies. Vertical ones have none. An affinity is positive where the anion lies below the neutral.", "neutrals_whose_search_was_refined_in_PBE0-D3(BJ)_in_dft": ["RhCp(PMe3)", "Cp", "RhCp", "PMe3"]}, "checks_against_measurements": ["On 24 measured vertical ionisation energies of transition metals' compounds (d⁰ and d¹⁰ halides and oxides, metallocenes and two carbonyls), ωB97M-V is off by a mean of 0.22 eV (2.3%), which passes the limit of 5% that was set beforehand, as do its trends. It had no case like this one, so this counts as unchecked.", "On 23 measured adiabatic ionisation energies of transition metals' compounds (small oxides, carbonyls, Cp compounds and three monofluorides), ωB97M-V is off by a mean of 0.22 eV (2.9%), which passes the limit of 5% that was set beforehand, as do its trends. It had no case like this one, so this counts as unchecked.", "On 36 measured adiabatic electron affinities of transition metals' compounds (mostly oxides and carbonyls, with only two halides), ωB97M-V is off by a mean of 0.20 eV (9.8%), which passes the limit of 12% that was set beforehand, as do its trends. It had no case like this one, so this counts as unchecked.", "On 14 measured vertical detachment energies (two thirds of them of metal halides' closed-shell anions), ωB97M-V is off by a mean of 0.13 eV (2.7%), but that is too few to judge. It gave no value for 1 more. Its mean signed error is -2.0%, and its largest is 0.22 eV. Its differences between related molecules are 17% off, and 5 of the 5 that are clearly not zero have the right sign. The other methods' mean errors are PBE0-D3(BJ) 11.1% on 14, r²SCAN-D4 15.0% on 14, B2GP-PLYP-D3(BJ) 5.4% on 14, CCSD(T) 1.2% on 14.", "On 16 measured thresholds of dissociative ionisation (of halomethanes, three hydrides and three carbonyls), ωB97M-V is off by a mean of 0.25 eV (2.1%), which passes the limit of 3% that was set beforehand, as do its trends. It had no case like this one, so this counts as unchecked.", "Vertical affinities and the other thresholds have no check of their own."], "check_of_the_search": "120 of these molecules, of up to 25 atoms, were drawn at random and calculated again from other starts, with twice the search. Of 63 main-group ones, 59 kept their ionisation energies and adiabatic affinity within 0.05 eV (about 0.5% of an ionisation energy), and in 1 a value changed by over 0.2 eV or only one search found the ion. Of 57 with a transition metal, 54 kept their ionisation energies and adiabatic affinity within 0.05 eV (about 0.5% of an ionisation energy), and in none a value changed by over 0.2 eV or only one search found the ion.", "check_in_a_second_code": "Psi4 1.11 repeated ωB97M-V's single points for 56 small molecules drawn at random, from its own first guess and with no search for the electronic state. Of 99 adiabatic ionisation energies and affinities, 88 agree within 0.02 eV (about 0.2% of an ionisation energy, or 1% of an affinity), and 9 differ by over 0.1 eV. In 8 of those Psi4's total energies are the higher, as they would be if it stopped in a higher state. The median difference is 0.3 meV. ", "doubts": ["Some of these results are doubtful; see the notes after them."], "ionisation": {"vertical_ionisation_energy": {"eV": {"ωB97M-V": 5.98, "PBE0-D3(BJ)": 5.95, "r²SCAN-D4": 5.97, "B2GP-PLYP-D3(BJ)": 5.92}, "agreement": "They agree on its sign, and span 0.06 eV (1% of ωB97M-V's).", "of_which_eV": {"spin–orbit": -0.01}}, "adiabatic_ionisation_energy": {"eV": {"ωB97M-V": 5.67, "PBE0-D3(BJ)": 5.62, "r²SCAN-D4": 5.67, "B2GP-PLYP-D3(BJ)": 5.55}, "agreement": "They agree on its sign, and span 0.12 eV (2% of ωB97M-V's).", "of_which_eV": {"zero-point": 0.04, "spin–orbit": 0.0}}, "the_ion's_relaxation_from_the_neutral's_structure_in_ωB97M-V_eV": -0.35, "the_orbital_that_is_emptied_in_ωB97M-V": {"percent_on": {"Rh 4d": 40, "C 2p": 30, "Rh 5s": 17, "P 3p": 6}, "rms_radius_Å": 1.9, "without_that_electron_it_is_a": "doublet"}}, "attachment": {"vertical_electron_affinity": {"eV": {"ωB97M-V": 0.38, "PBE0-D3(BJ)": 0.32, "r²SCAN-D4": 0.41, "B2GP-PLYP-D3(BJ)": 0.74}, "agreement": "They agree on its sign, and span 0.42 eV (111% of ωB97M-V's).", "of_which_eV": {"spin–orbit": 0.01}}, "adiabatic_electron_affinity": {"eV": {"ωB97M-V": 0.7, "PBE0-D3(BJ)": 0.65, "r²SCAN-D4": 0.78, "B2GP-PLYP-D3(BJ)": 1.04}, "agreement": "They agree on its sign, and span 0.39 eV (56% of ωB97M-V's).", "of_which_eV": {"zero-point": 0.09, "spin–orbit": 0.0}}, "anion's_vertical_detachment_energy": {"eV": {"ωB97M-V": 0.98, "PBE0-D3(BJ)": 0.9, "r²SCAN-D4": 0.98, "B2GP-PLYP-D3(BJ)": 1.32}, "agreement": "They agree on its sign, and span 0.42 eV (43% of ωB97M-V's).", "of_which_eV": {"spin–orbit": -0.01}}, "the_ion's_relaxation_from_the_neutral's_structure_in_ωB97M-V_eV": -0.25, "the_extra_electron's_orbital_in_the_relaxed_anion_in_ωB97M-V": {"percent_on": {"Rh 4d": 66, "C 2p": 24, "P 3p": 4, "beyond the free atoms' filled and partly filled shells": 4}, "rms_radius_Å": 1.8, "without_that_electron_it_is_a": "triplet"}}, "breaking": {"a_threshold_is": "The least energy that an electron has to bring, for two parts at rest in their lowest forms. An ion can appear later than that, since no barrier or rate of breaking is calculated, and attachment happens only at the molecule's resonances, which aren't calculated either. A negative threshold means that the step gives out energy. To break a bond into neutrals or an ion pair, an electron usually has to excite the molecule first, which can take several eV more than the energy given. Only the breaks that are listed were calculated, and another, such as one within a ligand or the loss of H2 or HX, may need less.", "breaks": [{"parts": [{"species": "Rh(PMe3)", "name": "(trimethylphosphine)rhodium", "spins": {"Rh(PMe3)": "doublet", "Rh(PMe3)⁺": "triplet", "Rh(PMe3)⁻": "singlet"}, "in_ωB97M-V_eV": {"adiabatic ionisation energy": 6.09, "adiabatic electron affinity": -0.02}}, {"species": "Cp", "name": "cyclopentadienyl radical", "spins": {"Cp": "doublet", "Cp⁺": "triplet", "Cp⁻": "singlet"}, "in_ωB97M-V_eV": {"adiabatic ionisation energy": 8.32, "adiabatic electron affinity": 1.78}}], "thresholds": [{"bond dissociation energy at 0 K": "RhCp(PMe3) → Rh(PMe3) + Cp", "eV": {"ωB97M-V": 2.9, "PBE0-D3(BJ)": 2.94, "r²SCAN-D4": 3.06, "B2GP-PLYP-D3(BJ)": 2.94}, "agreement": "They agree on its sign, and span 0.16 eV (6% of ωB97M-V's).", "of_which_eV": {"zero-point": -0.15, "spin–orbit": -0.06}}, {"dissociative ionisation": "e⁻ + RhCp(PMe3) → Rh(PMe3)⁺ + Cp + 2 e⁻", "eV": {"ωB97M-V": 8.99, "PBE0-D3(BJ)": 8.95, "r²SCAN-D4": 9.14, "B2GP-PLYP-D3(BJ)": 9.22}, "agreement": "They agree on its sign, and span 0.27 eV (3% of ωB97M-V's).", "of_which_eV": {"zero-point": -0.14, "spin–orbit": -0.05}, "dissociation_energy_of_RhCp(PMe3)⁺_into_these_in_ωB97M-V_eV": 3.32}, {"dissociative ionisation": "e⁻ + RhCp(PMe3) → Rh(PMe3) + Cp⁺ + 2 e⁻", "eV": {"ωB97M-V": 11.21, "PBE0-D3(BJ)": 11.19, "r²SCAN-D4": 11.26, "B2GP-PLYP-D3(BJ)": 11.13}, "agreement": "They agree on its sign, and span 0.13 eV (1% of ωB97M-V's).", "of_which_eV": {"zero-point": -0.07, "spin–orbit": -0.06}, "dissociation_energy_of_RhCp(PMe3)⁺_into_these_in_ωB97M-V_eV": 5.55}, {"dissociative attachment": "e⁻ + RhCp(PMe3) → Rh(PMe3)⁻ + Cp", "eV": {"ωB97M-V": 2.92, "PBE0-D3(BJ)": 2.72, "r²SCAN-D4": 2.59, "B2GP-PLYP-D3(BJ)": 2.33}, "agreement": "They agree on its sign, and span 0.59 eV (20% of ωB97M-V's).", "of_which_eV": {"zero-point": -0.19, "spin–orbit": 0.02}, "dissociation_energy_of_RhCp(PMe3)⁻_into_these_in_ωB97M-V_eV": 3.62}, {"dissociative attachment": "e⁻ + RhCp(PMe3) → Rh(PMe3) + Cp⁻", "eV": {"ωB97M-V": 1.11, "PBE0-D3(BJ)": 1.21, "r²SCAN-D4": 1.37, "B2GP-PLYP-D3(BJ)": 1.11}, "agreement": "They agree on its sign, and span 0.26 eV (23% of ωB97M-V's).", "of_which_eV": {"zero-point": -0.15, "spin–orbit": -0.06}, "dissociation_energy_of_RhCp(PMe3)⁻_into_these_in_ωB97M-V_eV": 1.82}, {"ion pair": "e⁻ + RhCp(PMe3) → Rh(PMe3)⁺ + Cp⁻ + e⁻", "eV": {"ωB97M-V": 7.21, "PBE0-D3(BJ)": 7.21, "r²SCAN-D4": 7.45, "B2GP-PLYP-D3(BJ)": 7.39}, "agreement": "They agree on its sign, and span 0.24 eV (3% of ωB97M-V's).", "of_which_eV": {"zero-point": -0.14, "spin–orbit": -0.05}}]}, {"parts": [{"species": "RhCp", "name": "(cyclopentadienyl)rhodium", "spins": {"RhCp": "triplet", "RhCp⁺": "doublet", "RhCp⁻": "quartet"}, "in_ωB97M-V_eV": {"adiabatic ionisation energy": 6.57, "adiabatic electron affinity": 0.5}}, {"species": "PMe3", "name": "trimethylphosphine", "spins": {"PMe3": "singlet", "PMe3⁺": "doublet"}, "in_ωB97M-V_eV": {"adiabatic ionisation energy": 7.79}, "notes": ["No form of PMe3⁻ was found that holds its electron and lies less than 1 eV above PMe3, in ωB97X-D3(BJ) and without zero-point energy."]}], "thresholds": [{"bond dissociation energy at 0 K": "RhCp(PMe3) → RhCp + PMe3", "eV": {"ωB97M-V": 1.82, "PBE0-D3(BJ)": 2.02, "r²SCAN-D4": 2.23, "B2GP-PLYP-D3(BJ)": 2.14}, "agreement": "They agree on its sign, and span 0.41 eV (23% of ωB97M-V's).", "of_which_eV": {"zero-point": -0.07, "spin–orbit": 0.0}}, {"dissociative ionisation": "e⁻ + RhCp(PMe3) → RhCp⁺ + PMe3 + 2 e⁻", "eV": {"ωB97M-V": 8.39, "PBE0-D3(BJ)": 8.56, "r²SCAN-D4": 8.71, "B2GP-PLYP-D3(BJ)": 8.56}, "agreement": "They agree on its sign, and span 0.32 eV (4% of ωB97M-V's).", "of_which_eV": {"zero-point": -0.07, "spin–orbit": -0.01}, "dissociation_energy_of_RhCp(PMe3)⁺_into_these_in_ωB97M-V_eV": 2.72}, {"dissociative ionisation": "e⁻ + RhCp(PMe3) → RhCp + PMe3⁺ + 2 e⁻", "eV": {"ωB97M-V": 9.61, "PBE0-D3(BJ)": 9.6, "r²SCAN-D4": 9.74, "B2GP-PLYP-D3(BJ)": 9.82}, "agreement": "They agree on its sign, and span 0.22 eV (2% of ωB97M-V's).", "of_which_eV": {"zero-point": -0.08, "spin–orbit": 0.0}, "dissociation_energy_of_RhCp(PMe3)⁺_into_these_in_ωB97M-V_eV": 3.94}, {"dissociative attachment": "e⁻ + RhCp(PMe3) → RhCp⁻ + PMe3", "eV": {"ωB97M-V": 1.32, "PBE0-D3(BJ)": 1.39, "r²SCAN-D4": 1.45, "B2GP-PLYP-D3(BJ)": 1.52}, "agreement": "They agree on its sign, and span 0.20 eV (15% of ωB97M-V's).", "of_which_eV": {"zero-point": -0.09, "spin–orbit": 0.0}, "dissociation_energy_of_RhCp(PMe3)⁻_into_these_in_ωB97M-V_eV": 2.02}, {"ion pair": "e⁻ + RhCp(PMe3) → RhCp⁻ + PMe3⁺ + e⁻", "eV": {"ωB97M-V": 9.11, "PBE0-D3(BJ)": 8.97, "r²SCAN-D4": 8.96, "B2GP-PLYP-D3(BJ)": 9.2}, "agreement": "They agree on its sign, and span 0.24 eV (3% of ωB97M-V's).", "of_which_eV": {"zero-point": -0.11, "spin–orbit": 0.0}}]}], "notes": ["In ωB97M-V the lowest dissociative ionisation here is e⁻ + RhCp(PMe3) → RhCp⁺ + PMe3 + 2 e⁻, at 8.39 eV. It's the lowest in the other methods too.", "In ωB97M-V the lowest dissociative attachment here is e⁻ + RhCp(PMe3) → Rh(PMe3) + Cp⁻, at 1.11 eV. It's the lowest in the other methods too."]}, "structures": [{"species": "RhCp(PMe3)", "spin": "triplet", "⟨S²⟩_in_ωB97M-V": 2.01, "spins_relaxed": ["singlet", "triplet"], "electronic_energies_of_other_low_spins_over_this_one_eV": {"singlet": {"ωB97M-V": 0.1, "PBE0-D3(BJ)": 0.12, "r²SCAN-D4": 0.11, "B2GP-PLYP-D3(BJ)": 0.04, "note": "This is a mixture of spins (⟨S²⟩ is 0.44 in ωB97M-V), so the pure singlet's gap may differ much."}}, "in_ωB97X-D3(BJ)": {"parts": [{"part": "Rh", "count": 1, "Hirshfeld_charge_e": 0.09, "Hirshfeld_spin": 1.54}, {"part": "Cp", "count": 1, "distances_Å": {"Rh–C": [2.264, 2.286, 2.286, 2.322, 2.322]}, "Hirshfeld_charge_e": -0.24, "Hirshfeld_spin": 0.35}, {"part": "PMe3", "count": 1, "distances_Å": {"Rh–P": 2.259}, "Hirshfeld_charge_e": 0.15, "Hirshfeld_spin": 0.11}], "angles_degrees": {"Cp–Rh–P": [137]}, "zero_point_energy_eV": 5.425, "atoms_Å": "Rh 0.000 0.000 0.000; C 0.938 -0.854 1.945; C 0.974 -1.849 0.926; C 1.798 -1.368 -0.138; C 2.273 -0.071 0.232; C 1.743 0.246 1.515; H 0.407 -0.929 2.893; H 0.477 -2.818 0.964; H 2.066 -1.917 -1.041; H 2.945 0.556 -0.354; H 1.934 1.160 2.077; C -3.383 0.825 0.485; P -1.663 1.440 0.514; C -1.529 2.083 2.215; C -1.816 2.982 -0.454; H -3.639 0.509 -0.536; H -4.098 1.595 0.817; H -3.462 -0.052 1.143; H -2.348 2.778 2.456; H -0.565 2.600 2.326; H -1.545 1.238 2.918; H -0.861 3.527 -0.417; H -2.620 3.629 -0.068; H -2.024 2.733 -1.505"}}, {"species": "RhCp(PMe3)⁺", "spin": "doublet", "⟨S²⟩_in_ωB97M-V": 0.76, "spins_relaxed": ["doublet", "quartet"], "starts_relaxed": {"by the learned potential": 32, "by DFT": 4}, "in_ωB97X-D3(BJ)": {"parts": [{"part": "Rh", "count": 1, "Hirshfeld_charge_e": 0.37, "Hirshfeld_spin": 0.69}, {"part": "Cp", "count": 1, "distances_Å": {"Rh–C": [2.127, 2.138, 2.253, 2.256, 2.261]}, "Hirshfeld_charge_e": 0.2, "Hirshfeld_spin": 0.26}, {"part": "PMe3", "count": 1, "distances_Å": {"Rh–P": 2.29}, "Hirshfeld_charge_e": 0.43, "Hirshfeld_spin": 0.05}], "angles_degrees": {"Cp–Rh–P": [131]}, "zero_point_energy_eV": 5.461, "atoms_Å": "Rh 0.000 0.000 0.000; C 0.311 -1.792 -1.343; C 1.426 -1.683 -0.457; C 0.972 -1.832 0.888; C -0.448 -1.896 0.854; C -0.862 -1.878 -0.549; H 0.348 -1.748 -2.432; H 2.466 -1.560 -0.763; H 1.595 -1.827 1.782; H -1.105 -2.039 1.712; H -1.881 -1.998 -0.915; C -3.410 0.264 0.536; P -1.855 1.182 0.636; C -1.772 1.772 2.347; C -2.134 2.673 -0.356; H -3.600 -0.033 -0.506; H -4.244 0.890 0.886; H -3.358 -0.640 1.159; H -2.673 2.351 2.601; H -0.887 2.411 2.480; H -1.688 0.915 3.030; H -1.260 3.339 -0.289; H -3.020 3.216 0.005; H -2.286 2.398 -1.410"}}, {"species": "RhCp(PMe3)⁻", "spin": "doublet", "⟨S²⟩_in_ωB97M-V": 0.76, "spins_relaxed": ["doublet", "quartet"], "starts_relaxed": {"by the learned potential": 28, "by DFT": 3}, "in_ωB97X-D3(BJ)": {"parts": [{"part": "Rh", "count": 1, "Hirshfeld_charge_e": -0.08, "Hirshfeld_spin": 0.8}, {"part": "Cp", "count": 1, "distances_Å": {"Rh–C": [2.339, 2.364, 2.37, 2.372, 2.384]}, "Hirshfeld_charge_e": -0.67, "Hirshfeld_spin": 0.12}, {"part": "PMe3", "count": 1, "distances_Å": {"Rh–P": 2.137}, "Hirshfeld_charge_e": -0.26, "Hirshfeld_spin": 0.09}], "angles_degrees": {"Cp–Rh–P": [149]}, "zero_point_energy_eV": 5.339, "atoms_Å": "Rh 0.000 0.000 0.000; C 0.513 -1.788 1.460; C 0.692 -2.278 0.133; C 1.728 -1.504 -0.469; C 2.240 -0.586 0.506; C 1.478 -0.756 1.694; H -0.206 -2.165 2.189; H 0.129 -3.083 -0.341; H 2.113 -1.634 -1.483; H 3.068 0.110 0.364; H 1.612 -0.205 2.627; C -3.349 0.405 0.746; P -1.723 1.212 0.361; C -1.723 2.394 1.791; C -2.328 2.386 -0.937; H -3.636 -0.226 -0.110; H -4.158 1.127 0.963; H -3.207 -0.257 1.614; H -2.679 2.936 1.913; H -0.904 3.115 1.646; H -1.507 1.824 2.708; H -1.522 3.096 -1.177; H -3.225 2.946 -0.616; H -2.561 1.817 -1.850"}}], "notes_on_the_results": {"doubts": ["The singlet of RhCp(PMe3) lies too close to its triplet to be sure of its spin."]}, "run_times": ["ωB97X-D3(BJ) relaxations of a neutral species, with its vibrations, and its single points in four functionals and with spin–orbit coupling, and its ions at that structure, its Hartree–Fock orbitals and its dipole in small fields, in PySCF (24 atoms): 2,794 s on 16 vCPUs (AMD EPYC).", "search over the ions' shapes, conformers and spins, with the learned potential OrbMol-v2, 5 runs (10 to 24 atoms): 28 to 125 s each on 4 vCPUs (AMD EPYC).", "ωB97X-D3(BJ) relaxations of a cation, with its vibrations, and its single points in four functionals and with spin–orbit coupling, in PySCF (24 atoms): 1,384 s on 16 vCPUs (AMD EPYC).", "ωB97X-D3(BJ) relaxations of an anion, with its vibrations, and its single points in four functionals and with spin–orbit coupling, in PySCF (24 atoms): 3,164 s on 16 vCPUs (AMD EPYC).", "search over shapes, conformers and spins, with the learned potential OrbMol-v2 (14 atoms): 31 s on 4 vCPUs (AMD EPYC).", "ωB97X-D3(BJ) relaxations of a neutral species, with its vibrations, and its single points in four functionals and with spin–orbit coupling, and its ions at that structure, its Hartree–Fock orbitals and its dipole in small fields, in PySCF, 2 runs (11 to 14 atoms): 1,160 to 1,481 s each on 8 vCPUs (AMD EPYC, Intel Xeon).", "ωB97X-D3(BJ) relaxations of a cation, with its vibrations, and its single points in four functionals and with spin–orbit coupling, in PySCF, 2 runs (11 to 14 atoms): 581 to 591 s each on 8 vCPUs (AMD EPYC).", "ωB97X-D3(BJ) relaxations of an anion, with its vibrations, and its single points in four functionals and with spin–orbit coupling, in PySCF, 2 runs (11 to 14 atoms): 1,041 to 1,202 s each on 8 vCPUs (AMD EPYC).", "ωB97X-D3(BJ) relaxations of a neutral species, with its vibrations, and its single points in four functionals and with spin–orbit coupling, and its ions at that structure, its Hartree–Fock orbitals and its dipole in small fields, in PySCF, 2 runs (10 to 13 atoms): 248 to 519 s each on 4 vCPUs (AMD EPYC).", "ωB97X-D3(BJ) relaxations of a cation, with its vibrations, and its single points in four functionals and with spin–orbit coupling, in PySCF, 2 runs (10 to 13 atoms): 298 to 537 s each on 4 vCPUs (AMD EPYC).", "ωB97X-D3(BJ) relaxations of an anion, with its vibrations, and its single points in four functionals and with spin–orbit coupling, in PySCF (10 atoms): 441 s on 4 vCPUs (AMD EPYC).", "ωB97X-D3(BJ) relaxations of an anion, in PySCF (13 atoms): 48 s on 4 vCPUs (AMD EPYC)."]}